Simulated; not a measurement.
{"material": "amorphous Ge₄₆As₁₁Se₃₁S₁₂", "nominal_atomic_percent": {"As": 11.0, "Ge": 46.0, "S": 12.0, "Se": 31.0}, "how_its_cells_were_made": "A learned potential (a NEP) cooled 6 melts of about 100 atoms (starting temperature 1200 K) at 0.7 K/ps, under 0.3 GPa, and another, PET-MAD, annealed them. VASP, in r²SCAN+rVV10 without spin, then relaxed each glass's atoms and volume at 0 K. The melts were cooled under a load, which was chosen to bring six trial glasses near their measured densities. So fast a quench leaves more disorder than a real glass has, and the composition may really crystallise or unmix.", "cell": "Number 1 of 6. One cell's values scatter about the glass's.", "atoms_in_the_cell": {"As": 10, "Ge": 45, "S": 12, "Se": 30}, "structure": {"method": "A learned potential's quench, last relaxed in r²SCAN+rVV10 by our DFT code.", "cubic_cell_side_angstrom": 13.51, "positions_angstrom": {"As": [[10.06, 10.08, 2.14], [6.18, 2.45, 11.26], [7.36, 11.87, 1.72], [8.14, 7.9, 6.14], [11.1, 12.04, 3.12], [6.21, 3.18, 7.11], [8.07, 1.72, 7.92], [5.37, 5.57, 0.34], [6.24, 0.31, 0.78], [10.53, 8.44, 5.92]], "Ge": [[2.58, 8.94, 6.23], [0.9, 2.17, 8.22], [3.46, 11.92, 11.92], [8.71, 12.39, 8.91], [4.89, 4.44, 10.58], [2.58, 1.23, 2.7], [9.63, 10.74, 12.18], [6.14, 10.72, 3.56], [12.17, 3.37, 8.6], [3.4, 8.64, 2.9], [10.93, 8.25, 3.51], [10.85, 7.83, 12.25], [12.01, 13.16, 1.11], [2.52, 1.1, 6.32], [8.7, 6.39, 11.49], [11.08, 3.0, 3.6], [6.18, 2.08, 4.74], [7.59, 7.18, 3.84], [6.72, 9.83, 10.54], [13.38, 7.75, 0.86], [8.19, 3.04, 10.01], [6.85, 2.33, 2.13], [5.42, 12.48, 7.92], [10.21, 2.73, 7.12], [0.59, 7.5, 8.61], [3.59, 5.33, 6.99], [8.31, 0.29, 5.43], [6.16, 6.35, 11.65], [2.98, 3.79, 8.93], [7.22, 10.17, 5.81], [10.75, 0.49, 12.6], [11.74, 9.64, 0.39], [4.18, 5.84, 4.59], [11.3, 6.08, 6.01], [3.89, 13.41, 1.05], [3.69, 8.0, 8.98], [6.85, 3.57, 13.4], [13.28, 7.47, 3.31], [11.99, 13.0, 10.59], [1.37, 11.95, 8.84], [1.51, 5.66, 12.28], [8.92, 13.14, 3.12], [10.08, 2.69, 11.57], [12.01, 10.52, 9.87], [12.96, 1.48, 2.53]], "S": [[4.46, 8.06, 5.04], [5.18, 6.52, 8.08], [12.11, 3.4, 10.85], [3.97, 11.02, 3.75], [5.68, 10.21, 7.44], [3.7, 4.51, 12.68], [2.89, 12.35, 7.28], [10.74, 0.08, 8.81], [1.78, 6.71, 6.64], [0.63, 0.41, 9.84], [12.57, 8.51, 10.79], [2.07, 6.24, 9.96]], "Se": [[1.05, 9.32, 4.13], [12.08, 5.82, 8.31], [6.42, 8.59, 2.33], [1.99, 7.84, 13.34], [1.92, 10.58, 10.68], [3.62, 11.06, 0.63], [4.81, 8.32, 11.24], [5.53, 12.09, 10.78], [13.31, 11.43, 0.11], [6.39, 5.12, 3.99], [8.65, 5.28, 9.34], [1.2, 2.75, 1.49], [8.66, 13.02, 11.99], [9.27, 1.73, 1.99], [9.13, 4.48, 13.13], [4.43, 1.85, 8.08], [9.66, 10.07, 9.59], [5.86, 13.21, 5.27], [13.03, 5.37, 4.5], [9.54, 6.46, 2.68], [9.43, 4.61, 5.86], [2.71, 5.89, 2.82], [7.68, 9.51, 12.79], [12.06, 6.05, 13.38], [11.31, 1.38, 5.48], [3.81, 2.67, 4.22], [2.79, 0.61, 12.51], [0.91, 0.02, 3.9], [13.13, 10.8, 7.73], [9.11, 11.62, 6.38]]}}, "density": {"method": "The volume that VASP's r²SCAN+rVV10 gave after the learned potential's quench.", "known_error": "It was about 4% under the measured density in 32 chalcogenide glasses and films.", "g_per_cm3": 4.56}, "thermal_conductivity": {"method": "Calculated by the harmonic theory of Allen and Feldman, in r²SCAN+rVV10 without spin, by our plane-wave PAW DFT code. That relaxed the cell's atoms again at its volume, to 0.003 eV/Å, and found its force constants by perturbation theory, at 300 eV and Γ. They were interpolated to 4×4×4 wavevectors. The long-ranged forces of the Born charges are left out in this cell, where the filled and empty levels at that k-point, which may be a defect's, lie within 0.5 eV, and the levels there are smeared by 0.05 eV. A mode's diffusivity sums its couplings to the others by the heat flux, and we gave that sum's delta function a Gaussian's standard deviation of 0.49 meV, which is four spacings of the lower half of the modes. The modes have Bose–Einstein statistics, and the structure is frozen at every temperature. Anharmonicity, the long free paths of sound waves, any electrons' heat and a film's interfaces are left out.", "known_error": "It usually reads low, and it failed its check on changes. For about 35 chalcogenide glasses and films at room temperature, it gave a median of about 0.75 of the measured value, and 0.6 to 1.15 for eight in ten. Most bulk selenides read about 0.7, as did Ge₂Sb₂Te₅, the best-measured film, while one laboratory's films and two Te-rich glasses mostly read high. It followed the changes among bulk Ge–Ga–Se glasses, but among like tellurides it did worse than assuming none. Other temperatures are unchecked, and many such glasses soften or crystallise below 600 K.", "at_300_k_w_per_m_k": 0.214, "along_x_y_and_z_at_300_k_w_per_m_k": [0.247, 0.195, 0.201], "by_temperature_w_per_m_k": {"100 K": 0.187, "150 K": 0.202, "200 K": 0.209, "250 K": 0.212, "300 K": 0.214, "400 K": 0.216, "500 K": 0.217, "600 K": 0.218}}, "run_times": ["r²SCAN+rVV10 relaxation, perturbation theory and Allen–Feldman sums in our DFT code (97 atoms): 639 s on 16 vCPUs (AMD EPYC)."]}